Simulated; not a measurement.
{"formula": "Cs3Ca2PaTe6", "space_group": "C2/m", "property": "refractive index and optical absorption", "method": {"name": "r²SCAN with spin–orbit coupling, by independent particles, with the shift that would give HSE06's gap without the coupling, and without excitons, local fields or phonons", "program": "dft", "known_error": "In our tests it missed 15 measured gaps of compounds of Tl, Pb or Bi by 0.4 eV on average, mostly too low, and eight refractive indices were 4% too high."}, "notes": ["Each transition is smeared by 0.1 eV, which limits how well an onset is placed.", "r²SCAN misplaces the f levels of Pa, so the transitions from or to them are unreliable.", "The remaining notes are on the crystal's structure and ground state.", "Few compounds of Pa have been made, so a missing competing phase is likelier than usual.", "The gap in r²SCAN+rVV10 is typically 20 to 30% too narrow, by our tests.", "With spin–orbit coupling a gap in r²SCAN+rVV10 is usually too narrow, so it needn't be nearer the real one than the gap without."], "structure": {"cell": {"a": 7.929, "b": 13.712, "c": 9.206, "beta": 106.54}, "sites": [["Cs", "2a", 0, 0, 0], ["Cs", "4g", 0, 0.3256, 0], ["Ca", "4h", 0, 0.1656, 0.5], ["Pa", "2d", 0, 0.5, 0.5], ["Te", "4i", 0.2499, 0, 0.6952], ["Te", "8j", 0.2217, 0.3417, 0.691]], "relaxed_in": "r²SCAN+rVV10", "starting_structure": "a calculated one from the Alexandria database"}, "values": {"refractive_index_at_long_wavelengths": 2.33, "electronic_permittivity": 5.44, "refractive_index_at_589_nm": 2.63, "refractive_index_at_589_nm_by_polarisation": {"perpendicular to the ab plane": 2.53, "along a": 2.68, "along b": 2.68}, "birefringence_at_long_wavelengths": 0.064, "birefringence_at_589_nm": 0.151, "abbe_number": null, "onset_of_direct_absorption_at_1_per_μm_eV": 2.21, "onset_above_band_gap_eV": 0.12, "onset_of_direct_absorption_at_10_per_μm_eV": 2.54, "direct_absorption_at_589_nm_per_μm": 0, "efficiency_of_an_ideal_solar_cell_0.5_μm_thick_by_direct_absorption_percent": 17.2}, "ground_state": {"method": "r²SCAN+rVV10", "program": "dft", "energy_above_hull_meV_per_atom": 0, "magnetic_order": "none"}, "notes_on_the_results": {"notes": ["Every transition is moved up by 0.87 eV, which without the coupling would make the least direct gap 2.41 eV, as in HSE06. The coupling narrows r²SCAN's least direct gap by 0.30 eV, to 1.25 eV, which the shift makes 2.12 eV. It narrows r²SCAN's band gap by 0.28 eV, and the same change turns the 2.37 eV in HSE06 into 2.09 eV.", "The polarisations' onsets lie close together: their spread, from where one reaches 1 per μm to where all do, is 0.02 eV.", "Up to 9 eV, the mean ε₂, smoothed by 0.1 eV, has peaks of 5.3 at 4.4 eV and 7.4 at 7.2 eV.", "The mean index rises by 0.3725 from 656 to 486 nm, for an Abbe number of 4.4, which doesn't count, since the crystal absorbs at or near those wavelengths.", "Sunlight (AM1.5G) offers 12.7 mA/cm² above the band gap of 2.09 eV, of which a film 500 nm thick on a mirror, with no reflection at its front, absorbs 10.5. With only the radiative loss of a perfect absorber with that gap, a film's efficiency would be 17.2%.", "Without the coupling, by the same functional and shift, absorption would reach 1 per μm at 2.51 eV, which is 0.14 eV above its band gap of 2.37 eV; the spread between polarisations would be 0.14 eV; the index at 589 nm would be 2.58; a film's efficiency would be 12.3%."]}, "run_times": {"this_property": ["r²SCAN single point (12 atoms, 3×3×3 k-mesh): 12 s on 4 vCPUs (Intel Xeon).", "r²SCAN single point (12 atoms, 100 k-points): 6 s on 16 vCPUs (AMD EPYC).", "r²SCAN single point with band energies, 2 runs (12 atoms, 3×3×3 k-mesh): 10 s (bands at 31 k-points) and 12 s (bands at 65 k-points) on 16 vCPUs.", "HSE06 single point with band energies (12 atoms, 3×3×3 k-mesh, bands at 8 k-points): 5.5 min on 16 vCPUs (Intel Xeon).", "r²SCAN+SOC single point with band energies (12 atoms, 3×3×3 k-mesh, with a search for the band edges over many further k-points): 12 s on 16 vCPUs (AMD EPYC).", "r²SCAN+SOC single point with independent-particle optics (12 atoms, 63 k-points, 504-point k-mesh for the optics, 204 empty bands): 48 min on 32 vCPUs (Intel Xeon).", "r²SCAN single point with independent-particle optics (12 atoms, 63 k-points, 504-point k-mesh for the optics, 180 bands): 89 s on 16 vCPUs (Intel Xeon).", "r²SCAN single point with independent-particle optics (12 atoms, 36 k-points, 180 bands, k·p interpolation between the k-points): 4.8 min on 4 vCPUs (Intel Xeon).", "Together these used 28 vCPU-hours."]}}